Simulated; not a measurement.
{"series": "Ions by the loss of CO from MBr2(CO)4, in the gas", "what_changes": "the central atom, M", "about": "These values are gathered from the members' own records, and the series may have further members that aren't given here. A pair of members is compared in the methods that have both. The methods disagree on it if two put it in opposite orders, each by more than any stated margin, and it's otherwise too close to tell if one is within that margin. Signs are counted likewise. A percentage is null where the mean size is within the margin. Agreement between methods doesn't show that they're right.", "quantities": [{"quantity": "the threshold at 0 K of dissociative ionisation, in eV", "methods_and_checks": ["A threshold is the least energy that an electron has to bring for the parts at rest, with no barrier or resonance calculated, and a negative one means that the step gives out energy. Single points in PySCF, in a triple-zeta basis with diffuse functions (quadruple zeta for CCSD(T)), on ωB97X-D3(BJ) structures, with a shared spin–orbit shift and, unless the value is vertical, zero-point energy. A member may never have been made. Each ion has the lowest form that any start reached. Other isomers weren't searched for, and may lie lower. The check that follows covers only the members that are marked as within it. On 16 measured thresholds of dissociative ionisation (of halomethanes, three hydrides and three carbonyls), ωB97M-V is off by a mean of 0.25 eV (2.1%), which passes the limit of 3% that was set beforehand, as do its trends."], "members": [{"member": "e⁻ + MoBr2(CO)4 → MoBr2(CO)3⁺ + CO + 2 e⁻", "ωB97M-V": 9.18, "PBE0-D3(BJ)": 9.42, "r²SCAN-D4": 9.44, "B2GP-PLYP-D3(BJ)": 9.19}, {"member": "e⁻ + RuBr2(CO)4 → RuBr2(CO)3⁺ + CO + 2 e⁻", "ωB97M-V": 10.09, "PBE0-D3(BJ)": 10.08, "r²SCAN-D4": 10.14, "B2GP-PLYP-D3(BJ)": 10.23}], "agreement": {"margin": 0.05, "all methods": {"on_each_member's_sign": {"agree": 2, "disagree": 0}, "on_each_pair's_order": {"agree": 1, "disagree": 0}}, "PBE0-D3(BJ) against ωB97M-V": {"on_each_member's_sign": {"agree": 2, "disagree": 0}, "on_each_pair's_order": {"agree": 1, "disagree": 0}, "mean_difference": 0.115, "mean_absolute_difference_as_percent_of_the_mean_size": 1.3, "mean_absolute_difference_in_changes_between_members_as_percent_of_their_mean_size": 27.5}, "r²SCAN-D4 against ωB97M-V": {"on_each_member's_sign": {"agree": 2, "disagree": 0}, "on_each_pair's_order": {"agree": 1, "disagree": 0}, "mean_difference": 0.155, "mean_absolute_difference_as_percent_of_the_mean_size": 1.6, "mean_absolute_difference_in_changes_between_members_as_percent_of_their_mean_size": 23.1}, "B2GP-PLYP-D3(BJ) against ωB97M-V": {"on_each_member's_sign": {"agree": 2, "disagree": 0}, "on_each_pair's_order": {"agree": 1, "disagree": 0}, "mean_difference": 0.075, "mean_absolute_difference_as_percent_of_the_mean_size": 0.8, "mean_absolute_difference_in_changes_between_members_as_percent_of_their_mean_size": 14.3}}}, {"quantity": "the threshold at 0 K of dissociative attachment, with the electron on what remains, in eV", "methods_and_checks": ["A threshold is the least energy that an electron has to bring for the parts at rest, with no barrier or resonance calculated, and a negative one means that the step gives out energy. Single points in PySCF, in a triple-zeta basis with diffuse functions (quadruple zeta for CCSD(T)), on ωB97X-D3(BJ) structures, with a shared spin–orbit shift and, unless the value is vertical, zero-point energy. A member may never have been made. Each ion has the lowest form that any start reached. Other isomers weren't searched for, and may lie lower. Thresholds of attachment aren't checked against measurements."], "members": [{"member": "e⁻ + MoBr2(CO)4 → MoBr2(CO)3⁻ + CO", "ωB97M-V": -2.05, "PBE0-D3(BJ)": -2.16, "r²SCAN-D4": -2.28, "B2GP-PLYP-D3(BJ)": -2.36}, {"member": "e⁻ + RuBr2(CO)4 → RuBr2(CO)3⁻ + CO", "ωB97M-V": -1.58, "PBE0-D3(BJ)": -1.6, "r²SCAN-D4": -1.69, "B2GP-PLYP-D3(BJ)": -1.66}], "agreement": {"margin": 0.05, "all methods": {"on_each_member's_sign": {"agree": 2, "disagree": 0}, "on_each_pair's_order": {"agree": 1, "disagree": 0}}, "PBE0-D3(BJ) against ωB97M-V": {"on_each_member's_sign": {"agree": 2, "disagree": 0}, "on_each_pair's_order": {"agree": 1, "disagree": 0}, "mean_difference": -0.065, "mean_absolute_difference_as_percent_of_the_mean_size": 3.6, "mean_absolute_difference_in_changes_between_members_as_percent_of_their_mean_size": 19.1}, "r²SCAN-D4 against ωB97M-V": {"on_each_member's_sign": {"agree": 2, "disagree": 0}, "on_each_pair's_order": {"agree": 1, "disagree": 0}, "mean_difference": -0.17, "mean_absolute_difference_as_percent_of_the_mean_size": 9.4, "mean_absolute_difference_in_changes_between_members_as_percent_of_their_mean_size": 25.5}, "B2GP-PLYP-D3(BJ) against ωB97M-V": {"on_each_member's_sign": {"agree": 2, "disagree": 0}, "on_each_pair's_order": {"agree": 1, "disagree": 0}, "mean_difference": -0.195, "mean_absolute_difference_as_percent_of_the_mean_size": 10.7, "mean_absolute_difference_in_changes_between_members_as_percent_of_their_mean_size": 48.9}}}]}